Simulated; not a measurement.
{"formula": "Cr3Co5", "space_group": "Cmmm", "property": "electric field gradients and quadrupole couplings", "method": {"name": "r²SCAN", "program": "dft", "known_error": "In our tests on 74 crystals, none a known magnet or with a U, 83 quadrupole couplings lay typically 10% from the measured ones, but small ones can be far off, and in four salts with nearly degenerate d orbitals Fe's Mössbauer splittings were mostly 1.6 to 3 times too large."}, "notes": ["The gradients are for atoms at rest. Vzz is the tensor's principal value of largest size. A coupling is the size of eQVzz/h, for the isotope's tabulated quadrupole moment Q (Stone, IAEA, INDC(NDS)-0833, 2021). A site's number counts its element's sites in the structure's order.", "The gradients are those of the magnetic state, whose order, uneven filling of the orbitals or slight distortion can give a site a gradient or an asymmetry that the structure's symmetry forbids. Where it makes a site's atoms differ, the largest is given. An NQR line leaves out the hyperfine field of that order, which would split it.", "The remaining notes are on the crystal's structure and ground state.", "r²SCAN puts the magnetic metals Cr, Fe and Co too low in energy beside many of their compounds, so one that has been made can seem unstable, most of all where that element is among its competing phases.", "r²SCAN can give a metal moments that are too large, or that the real one lacks, and can choose the wrong order.", "r²SCAN's large moments on Cr made several metals' volumes over 5% too large in our tests."], "caution": "Some of these results are doubtful; see the notes after them.", "structure": {"cell": {"a": 7.007, "b": 7.46, "c": 3.557}, "sites": [["Cr", "2a", 0, 0, 0], ["Cr", "4h", 0.245, 0, 0.5], ["Co", "2b", 0.5, 0, 0], ["Co", "4e", 0.25, 0.25, 0], ["Co", "4j", 0, 0.2636, 0.5]], "relaxed_in": "r²SCAN", "starting_structure": "a calculated one from the Alexandria database"}, "values": {"sites": {"Cr1": {"Vzz_1e21_V_per_m2": -2.81, "asymmetry": 0.2, "isotope": "53Cr", "quadrupole_coupling_size_MHz": 10.2, "highest_NQR_line_MHz": 5.13}, "Cr2": {"Vzz_1e21_V_per_m2": -0.95, "asymmetry": 0.75, "isotope": "53Cr", "quadrupole_coupling_size_MHz": 3.43, "highest_NQR_line_MHz": 1.87}, "Co1": {"Vzz_1e21_V_per_m2": -2.81, "asymmetry": 0.32, "Vzz_axis": "along b", "isotope": "59Co", "quadrupole_coupling_size_MHz": 28.6, "highest_NQR_line_MHz": 6.06}, "Co2": {"Vzz_1e21_V_per_m2": -4.99, "asymmetry": 0.02, "Vzz_axis": "towards a neighbouring Cr", "isotope": "59Co", "quadrupole_coupling_size_MHz": 50.6, "highest_NQR_line_MHz": 10.8}, "Co3": {"Vzz_1e21_V_per_m2": 3.38, "asymmetry": 0.25, "Vzz_axis": "along a", "isotope": "59Co", "quadrupole_coupling_size_MHz": 34.3, "highest_NQR_line_MHz": 7.31}}}, "ground_state": {"method": "r²SCAN", "program": "dft", "energy_above_hull_meV_per_atom": 173, "magnetic_order": "ferrimagnetic"}, "notes_on_the_results": {"notes": ["By Löwdin's projections, Co1's d orbitals hold 7.75 electrons, and dxy + dx²−y² − (dxz + dyz)/2 − dz² is −0.02, with z along the axis of Vzz; Co2's d orbitals hold 7.77 electrons, and dxy + dx²−y² − (dxz + dyz)/2 − dz² is −0.16, with z along the axis of Vzz; Co3's d orbitals hold 7.76 electrons, and dxy + dx²−y² − (dxz + dyz)/2 − dz² is +0.08, with z along the axis of Vzz. These counts move charge from anions to cations, so they compare only between sites with like neighbours, and to about 0.03 electron. A positive imbalance makes Vzz more positive, but uneven p orbitals, which aren't counted, often outweigh it.", "At Cr1 and Cr2, a coarser mesh of k-points may change the gradient by up to a quarter, or by 0.04 × 10²¹ V/m² where it is small."]}, "run_times": {"this_property": ["r²SCAN single point with electric field gradients, 2 runs (8 atoms, spin-polarised): 86 s (1,944 k-points) and 3.1 min (4,352 k-points) on 16 vCPUs (AMD EPYC).", "r²SCAN single point (8 atoms, 882 k-points, spin-polarised): 44 s on 16 vCPUs (AMD EPYC).", "Together these used 85 vCPU-minutes."]}}